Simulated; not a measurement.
{"film": "amorphous In–Zn oxide (In:Zn = 1:2)", "defect": "one added H", "method": "Plane-wave PAW DFT in VASP 6.6.1, with the potentials In_d, Ga_d_GW, Zn, O and H, at 450 eV, in a periodic amorphous cell of about 72 metal atoms, made self-consistent at the one k-point (¼, ¼, ¼). Each run begins with a rough one in PBEsol, which in a charged cell gives a BRMIX warning, as it starts from neutral atoms. Every run is a single point at a structure that r²SCAN relaxed in our DFT code, in a cell that a learned potential had quenched. A defect's structure is a minimum from a search about one site. It needn't be the lowest there, nor its charge the stable one. The cell has one defect for about 100 O, and a uniform background cancels any charge. Its O are matched to the perfect film's by the least movement, which also names any vacant site, and a distance from the defect is from the nearest of that site and its H. r²SCAN and LAK are meta-GGAs, and HSE06 is a screened hybrid. A quadrupole coupling, as NMR sees it, is C_Q = eQV_zz/h, where V_zz is the largest principal value in size of the electric field gradient at the nucleus, with the atoms at rest and no spin. η is that tensor's asymmetry, from 0 to 1, and near 1 the sign of C_Q means little. Q is 2.85783 for ²H, −25.58 for ¹⁷O, 772 for ¹¹⁵In, 107 for ⁷¹Ga and 122 for ⁶⁷Zn, in mb (Pyykkö, Mol. Phys. 116, 1328, 2018), the last good to 8%. The cores are frozen, so their polarisation is left out. The atoms described are any H, any hydroxyl's O, the nearest metal to any H on metal and, where electrons are trapped, the nearby metal or pair of metals whose spheres gain most s electrons in r²SCAN. Beside an H, those must also match the metals that hold the electrons in our DFT code. If that leaves no O or no metal, the most changed one is added, which is that within 4 Å whose 1s level the defect moves most, up or down. In, Ga and Zn count as bonded to O within 2.65, 2.35 and 2.5 Å, and to H within 2.45, 2.2 and 2.25, and H to O within 1.3.", "film's_making": "The film is modelled by 7 cubic, periodic and stoichiometric cells of 156 atoms, with no surface and no hydrogen of their own. A learned potential cooled each from a melt, at 10 K/ps from 1,900 to 700 K, at no pressure. 1 more of this film's cells was dropped for beginning to crystallise. r²SCAN relaxed the cells to zero pressure, though a cube keeps a shear stress of about 1 GPa, and aged them: it put a vacancy (neutral, and +2) or a proton at each O, or a hydride beside each metal atom, relaxed, undid that and relaxed again, and kept any form that was over 0.04 eV lower with no O–O or metal–metal bond. A wider search can still find lower ones. A sputtered or ALD film isn't made so, and its structure may differ.", "known_errors": "Against PySCF's r²SCAN with all electrons in 11 small molecules, the gradients at In, Ga and Zn were on average 10 to 12% too small with the usual potentials, and 2 to 4% with semicore ones, which free the next s and p shells. With either they were about 4% too small at O, and 3% too large at H. In four cells of amorphous InGaZnO₄, semicore potentials raised In's by 10%, Ga's by 9% and Zn's by 4%. No value here is corrected for that. In five defects' cells with the usual potentials, a cutoff of 600 eV or four k-points moved an element's in r²SCAN by under 1% on average. No larger cell was tried, and no second code has repeated a film.", "lab_check": "Against seven measured couplings of Zn, Ga and O in crystalline oxides and hydroxides, r²SCAN's median miss was 20%, which misses our bar of 15%, LAK's 20% and HSE06's 18%. r²SCAN's were 20 to 26% too small at three Ga, 43% at the one Zn, and up to 17% too large at three O. With semicore potentials, which we tried afterwards, its median miss was 18%. We found none at In or H, or in a film.", "series": "Quadrupole couplings: added H atoms in amorphous In–Zn oxide (In:Zn = 1:2)", "cell": {"name": "cell 5, site 127", "atoms_with_no_defect": "In24 Zn48 O84", "side_Å": 12.48, "film's_density_g/cm³": 6.17}, "charge": "+1", "hydrogen_is": "a hydroxyl", "atoms_within_4_Å_of_the_defect_or_described_below,_by_their_numbers_in_this_cell,_xyz_in_Å": "H 156: 0.00 0.00 0.00; O 91: -0.13 -0.88 -0.39; O 123: 0.24 2.26 -0.30; Zn 66: 2.00 1.25 -0.30; Zn 67: -2.03 -1.24 0.27; O 127: -2.02 0.49 1.29; Zn 64: 0.23 -0.63 -2.38; Zn 69: -0.89 2.12 1.30; In 14: 0.78 -2.57 0.81; O 131: 2.02 0.28 -2.00; Zn 61: 1.07 0.35 2.70; O 95: 2.65 0.70 1.43; O 107: 0.89 -1.57 2.71; O 82: 2.74 -1.92 0.13; O 93: -1.42 -2.92 1.01; Zn 28: -3.29 1.31 0.01; O 130: -3.45 -0.55 -0.84; O 152: 0.30 2.11 2.90; In 6: -0.85 2.89 -2.14; O 100: -1.35 -2.16 -2.69; O 142: -1.01 0.46 -3.54; Zn 68: 2.82 -1.62 -1.79; O 94: -2.75 2.21 -1.67; O 129: 1.36 -2.20 -2.97", "about_this_form": ["A wider search in r²SCAN has since found a lower form at this site and charge."], "nuclei": [{"nucleus": "²H of atom 156", "is": "a hydroxyl's H", "neighbours_(and_how_many_O_each_metal_has)": "nearest O at 0.969 and 2.29 Å; its O has Zn at 2.03 Å (5 O), Zn at 2.05 Å (4 O), In at 2.26 Å (6 O)", "C_Q_MHz": {"r²SCAN": 0.292, "LAK": 0.293, "HSE06": 0.294}, "η": {"r²SCAN": 0.01, "LAK": 0.01, "HSE06": 0.01}}, {"nucleus": "¹⁷O of atom 91", "is": "a hydroxyl's O", "neighbours_(and_how_many_O_each_metal_has)": "Zn at 2.03 Å (5 O), Zn at 2.05 Å (4 O), In at 2.26 Å (6 O); H at 0.969 Å", "from_the_defect_Å": 0.97, "in_the_perfect_film": "Zn at 1.97 Å (4 O), Zn at 1.99 Å (5 O), Zn at 2.11 Å (4 O), In at 2.15 Å (6 O)", "moved_from_there_Å": 0.26, "in_the_perfect_film_in_r²SCAN": {"C_Q_MHz": 2.05, "η": 0.52}, "C_Q_MHz": {"r²SCAN": -6.39, "LAK": -6.75, "HSE06": -6.45}, "η": {"r²SCAN": 0.32, "LAK": 0.3, "HSE06": 0.33}}, {"nucleus": "⁶⁷Zn of atom 67", "is": "the most changed metal within 4 Å", "neighbours": "O at 1.93, 1.94, 2.01 and 2.05 Å; nearest metal Zn at 2.85 Å", "from_the_defect_Å": 2.39, "in_the_perfect_film": "O at 1.97, 1.99, 1.99 and 2.00 Å; nearest metal Zn at 2.84 Å", "moved_from_there_Å": 0.31, "in_the_perfect_film_in_r²SCAN": {"C_Q_MHz": 16.7, "η": 0.84}, "C_Q_MHz": {"r²SCAN": -22.8, "LAK": -23.1, "HSE06": -24.1}, "η": {"r²SCAN": 0.94, "LAK": 0.95, "HSE06": 0.88}}], "other_atoms_within_4_Å": {"columns": "the atom (and its neighbours), its distance from the defect in Å, C_Q in MHz in the perfect film in r²SCAN, the same here in r²SCAN, LAK and HSE06, and η here in r²SCAN", "rows": ["O 123 (In2Zn2) 2.29 -1.72 1.69 1.57 1.77 0.89", "Zn 66 (4 O) 2.37 16.1 -18.3 -18.6 -19.2 0.93", "O 127 (Zn4) 2.44 -2.38 -2.61 -2.52 -2.68 0.34", "Zn 64 (5 O) 2.47 -6.2 -8.6 -9.0 -9.0 0.56", "Zn 69 (4 O) 2.64 7.1 -6.3 -6.4 -6.5 0.78", "In 14 (6 O) 2.80 -54 124 124 132 0.14", "O 131 (InZn3) 2.85 -1.61 1.42 1.32 1.52 0.63", "Zn 61 (4 O) 2.93 -24.0 -23.6 -23.8 -25.0 0.26", "O 95 (InZn3) 3.09 3.58 3.33 3.16 3.44 0.46", "O 107 (In3Zn) 3.25 -1.96 -2.21 -2.09 -2.31 0.73", "O 82 (InZn3) 3.35 2.08 -2.10 -2.02 -2.24 0.99", "O 93 (InZn3) 3.40 -1.49 1.45 1.43 1.51 0.83", "Zn 28 (4 O) 3.54 26.2 25.1 25.6 25.4 0.46", "O 130 (In2Zn2) 3.60 -1.57 -1.78 -1.69 -1.81 0.57", "O 152 (Zn4) 3.60 2.08 2.14 2.00 2.19 0.83", "In 6 (5 O) 3.70 -181 -201 -201 -210 0.82", "O 100 (In2Zn2) 3.70 -3.10 -3.30 -3.12 -3.44 0.34", "O 142 (In3Zn) 3.71 -2.46 -2.13 -2.02 -2.29 0.87", "Zn 68 (4 O) 3.71 -17.1 -16.8 -17.2 -17.6 0.79", "O 94 (In3Zn) 3.90 -1.92 -1.85 -1.72 -1.97 0.44", "O 129 (Zn4) 3.94 -2.11 -1.88 -1.78 -1.89 0.58"]}, "run_times": ["r²SCAN ground state, with core levels and field gradients, in VASP, 2 runs (156 to 157 atoms): 523 to 573 s each on 16 vCPUs (AMD EPYC).", "LAK ground state, with core levels and field gradients, in VASP (157 atoms): 474 s on 16 vCPUs (Intel Xeon).", "HSE06 ground state, with core levels and field gradients, in VASP (157 atoms): 2,773 s on 16 vCPUs (AMD EPYC)."]}